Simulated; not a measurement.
{"formula": "CoS2", "space_group": "Pa-3", "property": "relaxed structure and ground state", "method": {"name": "vdW-DF2", "program": "VASP 6.6.1", "in_general": "The crystal is relaxed with density functional theory in VASP, a plane-wave PAW code, using vdW-DF2, a nonlocal van der Waals functional, with spin. DFT starts from a learned potential's guess (PET-MAD or PET-OMat) where that lies near the starting structure, and from the starting structure too where the guess goes far. A few collinear magnetic orders are tried wherever a moment survives, and the relaxation keeps the starting symmetry unless such an order lowers it. All this is at 0 K, for perfectly ordered crystals, without zero-point energy, spin–orbit coupling or a Hubbard U. VASP gives the energies, forces and stresses, and our own optimiser moves the atoms and the cell, with the stress corrected for the finite cutoff.", "caveats": ["This functional's exchange is a GGA's, which makes a magnetic insulator's gap far too narrow, or closes it. In our test rev-vdW-DF2 gave NiCl₂ 1.0 eV, where HSE06 gave 4.2.", "The ground state's runs didn't search the filling of the open d or f shell, so a state of lower energy, perhaps with a gap, may have been missed."]}, "notes": ["This functional's exchange is a GGA's, which makes a magnetic insulator's gap far too narrow, or closes it. In our test rev-vdW-DF2 gave NiCl₂ 1.0 eV, where HSE06 gave 4.2."], "values": {"volume_Å3_per_atom": 15.83, "density_g_per_cm3": 4.3, "formation_energy_eV_per_atom": -0.354, "band_gap_eV": 0.0, "magnetic_order": "ferromagnetic", "net_spin_moment_μB_per_formula_unit": 1.0, "largest_atomic_spin_moment_μB": 0.98}, "structure": {"cell": {"a": 5.748}, "sites": [["Co", "4a", 0, 0, 0], ["S", "8c", 0.3909, 0.3909, 0.3909]], "relaxed_in": "vdW-DF2", "starting_structure": "a measured one from the Crystallography Open Database", "before_relaxation": {"space_group": "Pa-3", "cell": {"a": 5.538}, "sites": [["Co", "4a", 0, 0, 0], ["S", "8c", 0.3899, 0.3899, 0.3899]]}}, "measured": ["Measured at an unlisted temperature: a = 5.538 Å (Nowack et al., Acta Crystallographica B, 1991; COD 9007682). The relaxed volume is 11.8% larger. In the measured cell, the relaxed fractional coordinates put every atom within 0.01 Å of its measured place."], "notes_on_the_results": {"notes": ["Relaxed CoS₂: space group Pa-3, 12 atoms in the primitive cell, 15.83 Å³ per atom, 4.30 g/cm³", "Neighbours: Co has 6 S at 2.42 Å [CoS₆ octahedron, angles 86 to 94°]. S has 1 S at 2.17 Å and 3 Co at 2.42 Å.", "Formation energy: −0.354 eV per atom, from ferromagnetic hcp Co (space group P6_3/mmc) and orthorhombic S₈ (space group Fddd).", "Magnetism: ferromagnetic, with a net moment of 1.00 μB per formula unit (μ₀M = 0.245 T). The moments within atomic spheres, whose radii are about 0.4 of each atom's shortest bond and so grow with it, are Co 0.98 μB.", "This is the lowest state found from 13 collinear starts. On the structure relaxed from parallel spins, rougher runs with fewer k-points give the states these energies in meV per Co, by the share of Co–Co pairs that are opposed: parallel, 0; 1/4 at 4.06 Å and half at 5.75 Å, +35; 1/3 at 4.06 Å and 1/3 at 5.75 Å, +35; 2/3 at 4.06 Å and none at 5.75 Å, +59. With each relaxed and with the full k-points, the best other state of short period lies 44 meV per Co higher. An order that turns over less often, as with two layers up and two down, or unevenly, as with one spin in four, lies closer to parallel spins, at +33 meV per Co with the full k-points, but isn't counted as the best other state. At least one more order whose period is longer than the shortest in its direction lies closer too, and isn't counted either. The list leaves out further states, from +62 up.", "The Co ions lie on a symmetry axis with their d level partly filled, and no run started from a Jahn–Teller distortion that alternates from ion to ion. So vdW-DF2 could have missed a gap that needs such a distortion, or an order of the orbitals or charges.", "Band gap (vdW-DF2): none, so it is a metal. The density of states at the Fermi level, averaged over about 0.1 eV, is 0.38 per eV per atom. Its spin polarisation is 100%, in favour of the majority spin. It is a half-metal: the minority spin has a gap of 1.42 eV, with the Fermi level 0.92 eV above the gap's lower edge."]}, "run_times": {"this_calculation": ["VASP, vdW-DF2 single point, 9 runs (12 atoms): from 41 s (128 k-points, light settings) to 4.2 min (108 k-points, spin-polarised, light settings) on 16 vCPUs, summing to 20 min.", "VASP, vdW-DF2 single point, 9 runs (spin-polarised): from 2.4 min (24 atoms, 64 k-points, light settings) to 8.8 min (48 atoms, 32 k-points, light settings) on 32 vCPUs, summing to 50 min.", "The learned potential PET-OMat, finite-difference Hessian to precondition DFT's relaxation, 4 runs: from 8 s (12 atoms) to 13 s (24 atoms) on 4 vCPUs (AMD EPYC), summing to 37 s.", "VASP, vdW-DF2 relaxation, 2 runs (12 atoms, 108 k-points, spin-polarised): 4.2 min (4 steps) and 24 min (8 steps) on 16 vCPUs (AMD EPYC).", "VASP, vdW-DF2 relaxation, 2 runs (24 atoms, spin-polarised): 27 min (64 k-points, 8 steps) and 49 min (144 k-points, 7 steps) on 32 vCPUs (AMD EPYC).", "VASP, vdW-DF2 single point with band energies (12 atoms, 250 k-points, bands at 182 k-points, spin-polarised): 12 min on 16 vCPUs (AMD EPYC).", "Together these used 83 vCPU-hours."]}}